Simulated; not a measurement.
{"formula": "ZnNi2WO6", "space_group": "R3", "property": "altermagnetism and spin splitting", "method": {"name": "r²SCAN+U (U = 2.4 eV on Ni and 3 eV on W)", "program": "dft", "known_error": "Its classing of a given order agreed with a second analysis for all 137 antiferromagnets in our tests, so it is as sure as the calculated order and structure."}, "notes": ["The values leave out spin–orbit coupling.", "The remaining notes are on the crystal's structure and ground state.", "In our tests on oxides of divalent Mn or Ni, the gap in r²SCAN with a U was mostly too narrow, by up to 1.8 eV.", "r²SCAN+U can choose the wrong magnetic order, or give one to a crystal that really has none."], "structure": {"cell": {"a": 5.122, "c": 13.944}, "sites": [["Zn", "3a", 0, 0, 0], ["Ni", "3a", 0, 0, 0.2232], ["Ni", "3a", 0, 0, 0.724], ["W", "3a", 0, 0, 0.522], ["O", "9b", 0.0216, 0.6843, 0.1286], ["O", "9b", 0.0441, 0.3734, 0.2879]], "relaxed_in": "r²SCAN+U (U = 2.4 eV on Ni and 3 eV on W)", "starting_structure": "a calculated one, made by putting other elements into a structure from the Materials Project or the Crystallography Open Database and relaxing it with the learned potential PET-OMat"}, "values": {"is_altermagnet": false, "largest_spin_moment_within_a_sphere_μB": 1.68}, "ground_state": {"method": "r²SCAN+U", "program": "dft", "energy_above_hull_meV_per_atom": 50, "magnetic_order": "antiferromagnetic"}, "notes_on_the_results": {"notes": ["In the calculated order, spins are opposed in half of the Ni1–Ni2 pairs at 3.76 Å and in none of the Ni1–Ni1 pairs at 5.12 Å. An element's sites are numbered as they come in the structure. The real crystal's pattern can be another.", "It isn't an altermagnet, since a translation takes one spin's atoms to the other's, which makes the two spins' bands the same at every k-point. None of the orders that were searched is one."]}}